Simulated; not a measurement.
{"material": "amorphous Si₈₁P₁₉ oxide", "family": "silicate glasses and oxynitrides", "design": {"base": "Si", "second": "P", "second_percent": 19, "third": null, "third_percent": 0, "fourth": null, "fourth_percent": 0, "nitrogen": 0}, "nominal_atomic_percent": {"O": 67.69, "P": 6.14, "Si": 26.17}, "method": "One cell of this glass, which learned potentials quenched from the melt and DFT then relaxed. One cell's values scatter about the glass's. Springs kept the hot anions from pairing. So fast a quench leaves more disorder than a real glass has, and the composition may really crystallise or unmix. VASP then calculated the cells in r²SCAN+rVV10 at one k-point, without spin. A cell counts as relaxed if no force is over 0.15 eV/Å. A learned potential proposes how the ions follow a strain or a field, and directions in which it slides are pinned. That can leave one cell's modulus a fifth too high. The moduli are Voigt's averages, an upper bound. Neighbours are counted within 1.32 times the cation's usual distance to its three nearest anions, and their means are over the cations. The mean bond length averages each kind of bond's median. The formation energy is from the elements' crystals and molecules, whose runs had their own cutoff and k-meshes, with no correction. The electrons' responses are plain r²SCAN's. The spectrum is of independent electrons on a finer mesh, with the empty bands raised by HSE06's shift. Tauc's line is fitted where α is 30,000 to 200,000 per cm, and no gap is given where it ends well below the cells' lowest transitions. The index is at 633 nm, from ε∞ in a finite field, with that spectrum's dispersion.", "check_against_measurements": {"summary": "Against measurements on dense films and bulk glasses of oxides and oxynitrides, this method's mean error, and its root-mean-square error in a change, were: density 1% low and 5% (45 cases); Young's modulus 18% low and 21% (29 cases); index 1% high and 3% (34 cases); dielectric constant κ 3% low and 37% (76 cases); Tauc gap 13% low and 23% (31 cases, and 1 with no value). Over amorphous materials of all sorts, they were 1% high and 2% for 50 bond lengths, and 1% high and 13% for 53 coordination numbers. No formation energy or thermal conductivity was compared.", "properties": {"density": {"bar": "met", "least_change_taken_as_resolved": "12%"}, "Young's modulus": {"bar": "missed, with an error in a change of 21% (23% among films), against a bar of 11% and 64% for predicting no change", "least_change_taken_as_resolved": "26%"}, "refractive index": {"bar": "missed, with an error in a change of 4.1% among films, against a bar of 3.5% and 19% for predicting no change", "least_change_taken_as_resolved": "7%"}, "dielectric constant κ": {"bar": "missed, with an error in a change of 37% (45% among films), against a bar of 15% and 90% for predicting no change", "least_change_taken_as_resolved": "57%"}, "Tauc gap": {"bar": "missed, with an error in a change of 23%, against a bar of 9% and 39% for predicting no change", "least_change_taken_as_resolved": "26%"}, "mean bond length": {"bar": "missed, with an error in a change of 2.7% among films, against a bar of 2% and 22% for predicting no change", "least_change_taken_as_resolved": "4%"}, "mean coordination number": {"bar": "missed, with an error in a change of 13% (15% among films), against a bar of 10% and 69% for predicting no change", "least_change_taken_as_resolved": "17%"}}}, "atoms_in_the_cell": {"O": 67, "P": 6, "Si": 26}, "density_g_per_cm3": 2.371, "youngs_modulus_gpa": 63.499, "mean_coordination": 4.062, "mean_bond_length_angstrom": 1.61, "formation_energy_ev_per_atom": -2.828, "static_dielectric_constant": 4.229, "refractive_index": 1.491, "tauc_gap_ev": 7.938, "bulk_modulus_gpa": 42.337, "shear_modulus_gpa": 25.399, "electronic_dielectric_constant": 2.2, "hse06_gap_between_levels_at_gamma_ev": 6.401, "failures": [], "structure_from_the_learned_potential": {"cubic_cell_side_angstrom": 11.115, "positions_angstrom": {"O": [[9.142, 3.682, 4.708], [9.508, 9.782, 5.474], [10.108, 3.205, 2.472], [9.394, 10.047, 2.058], [8.735, 5.336, 6.724], [6.031, 2.712, 1.543], [4.759, 10.094, 6.149], [2.583, 9.63, 1.177], [3.146, 3.549, 10.427], [10.053, 6.07, 4.577], [10.08, 6.717, 10.665], [7.487, 0.453, 1.093], [3.787, 10.04, 3.362], [4.454, 10.683, 8.66], [8.264, 1.705, 3.454], [1.684, 2.49, 6.655], [3.128, 1.347, 2.75], [10.452, 3.217, 10.983], [5.542, 1.168, 10.505], [7.104, 0.004, 8.734], [10.384, 5.825, 1.87], [1.139, 5.19, 10.595], [5.072, 0.294, 1.767], [3.945, 5.204, 3.774], [0.082, 4.515, 6.371], [5.092, 0.802, 4.232], [0.927, 7.177, 8.817], [6.919, 3.556, 7.253], [2.175, 4.475, 8.186], [1.352, 3.071, 1.135], [2.925, 8.709, 7.598], [7.164, 10.568, 5.156], [8.097, 8.634, 3.862], [4.435, 3.074, 8.101], [7.814, 4.083, 2.557], [10.669, 8.045, 3.139], [9.077, 3.951, 8.853], [8.95, 10.286, 10.563], [8.299, 5.312, 0.496], [2.621, 4.896, 5.758], [5.003, 8.515, 1.515], [1.753, 0.715, 4.658], [0.397, 9.085, 7.123], [1.764, 3.146, 3.922], [1.242, 7.676, 0.256], [4.468, 5.448, 9.251], [5.783, 1.387, 6.56], [11.08, 0.493, 6.534], [3.063, 7.522, 2.853], [7.546, 8.351, 6.361], [6.037, 7.191, 10.532], [7.066, 5.577, 8.881], [1.531, 9.576, 9.622], [2.87, 5.221, 1.416], [8.675, 7.581, 1.496], [5.914, 9.733, 10.558], [7.867, 2.912, 11.015], [9.4, 10.249, 8.035], [0.634, 1.276, 2.523], [2.524, 0.081, 7.049], [3.661, 8.274, 10.398], [4.786, 3.615, 5.536], [5.97, 4.745, 0.179], [10.114, 1.051, 0.816], [4.859, 6.113, 5.992], [9.23, 1.459, 9.285], [1.302, 5.908, 3.475]], "P": [[8.026, 9.241, 5.321], [4.118, 5.046, 5.333], [8.784, 3.063, 3.291], [9.321, 6.318, 0.848], [4.263, 0.362, 3.036], [1.7, 1.758, 3.475]], "Si": [[9.191, 2.886, 10.066], [9.802, 4.868, 5.621], [3.557, 4.136, 8.977], [8.99, 11.06, 0.883], [6.132, 1.271, 0.9], [5.899, 5.687, 9.986], [10.939, 6.452, 3.308], [3.598, 8.868, 2.217], [10.954, 2.39, 1.283], [8.666, 11.079, 9.179], [1.472, 0.974, 6.251], [10.379, 10.184, 6.797], [1.438, 8.627, 8.26], [1.594, 4.09, 6.725], [5.738, 10.983, 9.567], [3.685, 10.128, 7.362], [5.754, 0.118, 5.593], [2.797, 5.916, 2.857], [9.224, 8.618, 2.68], [5.492, 2.948, 6.881], [2.237, 8.864, 10.906], [5.165, 8.41, 11.015], [2.113, 4.229, 0.356], [7.935, 4.623, 7.934], [0.585, 6.639, 10.313], [7.114, 3.895, 0.995]]}}, "structure_relaxed_by_dft": {"cubic_cell_side_angstrom": 11.167, "positions_angstrom": {"O": [[9.215, 3.712, 4.7], [9.555, 9.844, 5.489], [10.168, 3.211, 2.476], [9.481, 10.078, 2.003], [8.762, 5.34, 6.74], [6.096, 2.718, 1.561], [4.794, 10.141, 6.226], [2.598, 9.665, 1.204], [3.154, 3.562, 10.468], [10.123, 6.101, 4.61], [10.14, 6.726, 10.739], [7.549, 0.454, 1.091], [3.831, 10.055, 3.379], [4.442, 10.787, 8.722], [8.326, 1.727, 3.468], [1.672, 2.503, 6.665], [3.153, 1.286, 2.756], [10.499, 3.235, 11.023], [5.551, 1.156, 10.607], [7.104, 0.036, 8.8], [10.413, 5.846, 1.898], [1.164, 5.23, 10.657], [5.153, 0.284, 1.833], [3.947, 5.229, 3.817], [0.071, 4.531, 6.407], [5.08, 0.774, 4.289], [0.928, 7.232, 8.89], [6.931, 3.581, 7.278], [2.186, 4.48, 8.22], [1.354, 3.092, 1.119], [2.91, 8.794, 7.662], [7.193, 10.617, 5.199], [8.153, 8.746, 3.837], [4.451, 3.086, 8.135], [7.882, 4.094, 2.558], [10.718, 8.077, 3.149], [9.094, 3.972, 8.886], [8.999, 10.36, 10.58], [8.338, 5.346, 0.512], [2.609, 4.887, 5.775], [5.022, 8.553, 1.509], [1.757, 0.732, 4.662], [0.36, 9.148, 7.211], [1.835, 3.143, 3.89], [1.247, 7.713, 0.281], [4.485, 5.454, 9.305], [5.809, 1.401, 6.588], [11.144, 0.489, 6.547], [3.093, 7.534, 2.862], [7.616, 8.362, 6.313], [6.035, 7.205, 10.588], [7.087, 5.592, 8.921], [1.519, 9.632, 9.703], [2.898, 5.225, 1.43], [8.731, 7.612, 1.499], [5.92, 9.761, 10.585], [7.921, 2.932, 11.073], [9.386, 10.364, 8.021], [0.661, 1.291, 2.515], [2.551, 0.108, 7.048], [3.657, 8.317, 10.458], [4.781, 3.621, 5.565], [6.016, 4.751, 0.172], [10.181, 1.063, 0.809], [4.83, 6.101, 6.067], [9.255, 1.485, 9.326], [1.303, 5.933, 3.464]], "P": [[8.079, 9.3, 5.315], [4.107, 5.049, 5.371], [8.848, 3.081, 3.295], [9.367, 6.34, 0.863], [4.3, 0.327, 3.068], [1.736, 1.753, 3.465]], "Si": [[9.231, 2.913, 10.105], [9.846, 4.891, 5.644], [3.571, 4.147, 9.015], [9.056, 11.119, 0.858], [6.183, 1.266, 0.934], [5.921, 5.702, 10.033], [10.99, 6.483, 3.326], [3.621, 8.887, 2.229], [11.013, 2.408, 1.277], [8.678, 11.16, 9.205], [1.479, 0.985, 6.258], [10.411, 10.25, 6.825], [1.424, 8.693, 8.333], [1.586, 4.103, 6.76], [5.738, 11.042, 9.636], [3.693, 10.203, 7.42], [5.78, 0.111, 5.645], [2.81, 5.926, 2.872], [9.287, 8.67, 2.664], [5.505, 2.963, 6.906], [2.236, 8.91, 10.98], [5.172, 8.439, 11.056], [2.134, 4.25, 0.356], [7.954, 4.644, 7.96], [0.594, 6.677, 10.384], [7.166, 3.912, 0.999]]}}, "run_times": ["melt and quench on the learned potential PET-MAD-S 1.6, 6 runs (99 atoms): 4,396 to 11,660 s each on 4 vCPUs (AMD EPYC, Intel Xeon).", "r²SCAN+rVV10 relaxation in VASP, 6 runs (99 atoms): 253 to 893 s each on 16 vCPUs (AMD EPYC, Intel Xeon).", "r²SCAN response to a field in VASP, 4 runs (99 atoms): 623 to 1,872 s each on 16 vCPUs (AMD EPYC, Intel Xeon).", "r²SCAN response to a field in VASP (again, by damped steps, as the Born charges had missed their sum rule), 4 runs (99 atoms): 1,149 to 2,749 s each on 16 vCPUs (AMD EPYC, Intel Xeon).", "r²SCAN+rVV10 force constants in VASP, 4 runs (99 atoms): 405 to 926 s each on 16 vCPUs (AMD EPYC, Intel Xeon).", "r²SCAN+rVV10 elastic constants in VASP, 6 runs (99 atoms): 726 to 920 s each on 16 vCPUs (AMD EPYC, Intel Xeon).", "HSE06 levels in VASP, 4 runs (99 atoms): 120 to 220 s each on 16 vCPUs (AMD EPYC, Intel Xeon).", "r²SCAN optical spectrum in VASP, 4 runs (99 atoms): 397 to 536 s each on 16 vCPUs (AMD EPYC, Intel Xeon)."]}